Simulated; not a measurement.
{"formula": "HoAuSn", "space_group": "F-43m", "property": "Pockels effect", "method": {"name": "r²SCAN perturbation theory for χ⁽²⁾, the Raman tensors, the Born charges and the vibrations at Γ, in a clamped cell at 0 K and at low optical frequency", "program": "Our DFT code, with our own scripts for combining those by Veithen, Gonze and Ghosez's formula", "known_error": "The error of these figures isn't known, since our tests against measurement counted no such run."}, "notes": ["A direction in square brackets is a lattice vector's.", "The remaining notes are on the crystal's structure and ground state.", "Ho is calculated as trivalent, with its 4f electrons held in the core, so their moment and levels are left out. Its PAW file is pslibrary's, regenerated with an added f projector that was set by agreement with VASP.", "In an intermetallic compound, boride, carbide or silicide of a transition metal, the gap in r²SCAN can be too wide as well as too narrow.", "With spin–orbit coupling a gap in r²SCAN is usually too narrow, so it needn't be nearer the real one than the gap without.", "The ground state's values with spin–orbit coupling are our DFT code's without it, plus the changes that VASP finds in r²SCAN, since our DFT code can't add it with our PAW files that hold 4f electrons in the core."], "caution": "Some of these results are doubtful; see the notes after them.", "structure": {"cell": {"a": 6.657}, "sites": [["Ho", "4a", 0, 0, 0], ["Au", "4c", 0.25, 0.25, 0.25], ["Sn", "4b", 0.5, 0.5, 0.5]], "relaxed_in": "r²SCAN", "starting_structure": "a measured one from the Crystallography Open Database"}, "values": {"largest_r_pm_per_V": null, "largest_n3r_pm_per_V": null, "largest_n3r_over_the_permittivity_along_the_field_pm_per_V": null}, "ground_state": {"method": "r²SCAN", "program": "our DFT code", "energy_above_hull_meV_per_atom": 0, "magnetic_order_without_4f_moments": "none"}, "notes_on_the_results": {"notes": ["This run failed a check, so its figures are only in these notes, as calculated, and aren't given as values. In r²SCAN the gap is only 0.13 eV, under our limit of 0.3 eV, below which a response of third order may be far off.", "The electrons' response keeps r²SCAN's own gap, which is about 0.2 eV on its k-mesh, though a mesh can miss the band edges. The cell is clamped, as above its acoustic resonances, so the part that a piezoelectric strain adds is left out.", "r in pm/V, with its electrons' and its ions' parts in brackets, and x, y and z along a, b and c: r₄₁ = +5.99 (+6.21, −0.22), and symmetry gives the rest.", "The largest coefficient for any polarisation of the light and direction of the field is 6.91 pm/V, for light polarised along [111] and a field along [111]. The clamped permittivity along that field is 20.4.", "Of that coefficient, taken as positive, the electrons give +7.17 pm/V and the ions −0.25. The ions' largest part comes from the vibration at 131 cm⁻¹ (−0.28 pm/V, with its kinetic energy 55% on Au and 41% on Ho).", "The electrons' refractive index n at low frequency is 4.411. A field E changes the refractive index n by −n³rE/2.", "The product n³r reaches 594 pm/V, for about the same light and field as r.", "The ratio of n³r to the clamped permittivity along the field reaches 29.1 pm/V, for about the same light and field as r.", "Spin–orbit coupling, which this response leaves out, closes the crystal's calculated gap, and if it closes the real one these values don't hold."]}, "run_times": {"this_property": ["Our DFT code, r²SCAN DFPT Raman tensors and χ⁽²⁾ with their ground state (3 atoms, 5×5×5 k-mesh, 8×8×8 non-uniform k-mesh for the field's response in a reduced basis): 2.8 min on 16 vCPUs (AMD EPYC).", "Our DFT code, r²SCAN DFPT Γ-point phonons, permittivity and Born charges with their ground state (3 atoms, 7×7×7 k-mesh, 10×10×10 non-uniform k-mesh for the field's response in a reduced basis): 1.8 min on 4 vCPUs (AMD EPYC).", "Together these used 52 vCPU-minutes."]}}